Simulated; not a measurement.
{"step": "CH3CH2CHC* → CH3CHCHC* + H*", "face": "TiN(100)", "about": "Part of a network of reactions for the thermal atomic layer deposition of TiN on itself. The slab was cut from the crystal at rev-vdW-DF2's lattice (a = 4.230 Å), and is 6.4 Å thick, with its lowest 50% of atoms held and N and Ti outermost. In rev-vdW-DF2 it had the lowest surface energy of 6 endings with the film's own formula, of 6 low-index faces that aren't polar, each in its smallest cell. In rev-vdW-DF2's tests of this slab with Cl, CO and an adatom, a finer k-mesh than the energies' moved an energy of adsorption by up to 0.03 eV (1.4%), a wider cell (where the site was the same) by 0.010 eV (0.5%), and more held layers by 0.12 eV (6.2%), where the percentages are of those energies' mean size. Its low work function can bring the program's warning of density in the vacuum, but 7.5 Å more vacuum moved the energies of NH₃, NH₂ and Br by under 0.001 eV (0.1% of their binding). Vibrations are taken on a rigid slab, so by the reduced mass the stretch of a bond to one of its N, other than H's, can be a quarter or more too low.", "method": "Plane-wave PAW DFT in our DFT code. rev-vdW-DF2 made the structures and vibrations, from starts that learned potentials proposed, and r²SCAN+rVV10, optB88-vdW and RPBE are single points on those structures. optB88-vdW is close kin to rev-vdW-DF2, so their agreement shows little, and RPBE has no dispersion, so it binds large fragments too weakly. A star marks what is adsorbed. Each fragment is alone in its cell on a clean face, where a film that grows is crowded and rough. Energies are electronic, with no zero-point energy unless they say so. The slab is Ti48N48, with its lowest 48 atoms held, in a cell of 1.07 nm² by 25 Å, with a dipole correction. Its k-mesh is 2×2 shifted for structures and 3×3 for energies, which are extrapolated from a Gaussian smearing of 0.2 eV. Each energy had a search for lower electronic states. rev-vdW-DF2's also tested for a magnet, and the other methods have spin only where it found one. Wavenumbers are with the slab held still, so by the reduced mass the stretch of a bond to one of its atoms is too low, by up to about half where that atom is much the lighter. Reactants and products are each at their lowest found, and apart, from runs that aren't among those timed here. Atoms count as bonded within 1.22 times the sum of their covalent radii plus 0.1 Å, and hollows of different stacking aren't told apart.", "search": "The learned potential PET-MAD began 18 scans and 40 guesses with the bonds half made, and refined the lowest, which it also tried at 24 other places. Another learned potential climbed from 32 copies of the lowest tops. DFT tried 2 of the lowest paths, and a lower one may exist. Moves between sites and conformers are taken to be faster than the step. One calculator jumped between all these structures, which is the likely cause of any warning on its trajectory's energy.", "known_errors": ["Against 15 barriers of small molecules on Ru, Rh, Ir and NiAl, derived from measurements (three are those of functionals that match molecular beams, one of them RPBE), the mean absolute error was 0.41 eV (46% of the mean size) in rev-vdW-DF2, 0.50 (55%) in r²SCAN+rVV10, 0.35 (39%) in optB88-vdW and 0.16 (18%) in RPBE. On average rev-vdW-DF2 put the 7 from the gas 0.56 eV (77%) too low, the 5 splittings on the surface 0.29 eV (31%) too low and the 3 recombinations 0.28 eV (22%) too high. In rev-vdW-DF2, 29 differences between them of over 0.2 eV (0.87 on average) were 58% off, and 86% had the right sign. So rev-vdW-DF2 missed our pass mark (0.2 eV and 25%, with differences under 50% off and 85% right in sign). RPBE met it. Trends between faces are barely tested. No measured case had a halogen, a precursor or a large ligand, or was on Mo or a silicide.", "A random 162 steps were searched again on PET-MAD alone, about three times as hard and from another seed. In rev-vdW-DF2 its top was over 0.1 eV lower (about 14% of a typical barrier) in 24, and that much higher in 11. Only 10 of the lower ones were converged saddles that lead to the products, and those were at most 0.5 eV lower.", "As a test of the program alone, VASP made r²SCAN+rVV10 single points on the same structures for 1099 steps of smaller fragments without spin. Its barriers differed from our DFT code's by a mean 0.004 eV (0.6% of their mean size), and by at most 0.03."], "outcome": "The top is a saddle that was converged on DFT's forces, with a negative curvature along its mode. DFT relaxations from its two sides gave the structures before and after it. Those could stop at 0.05 eV/Å, so either may be a shelf and no true minimum.", "top_above_the_reactants_eV": {"rev-vdW-DF2": 1.19, "r²SCAN+rVV10": 1.18, "optB88-vdW": 1.27, "RPBE": 1.51, "range": "0.33 eV, 26% of their mean size (0.09 eV without RPBE)"}, "reaction_energy_eV": {"rev-vdW-DF2": 0.91, "r²SCAN+rVV10": 0.7, "optB88-vdW": 0.82, "RPBE": 1.13, "range": "0.43 eV, 48% of their mean size (0.21 eV without RPBE)", "signs": "agree"}, "rates": {"about": "By transition-state theory, at kT/h over the highest in free energy of the top and the two sides, with no tunnelling, diffusion or count of equivalent paths. Where two fragments meet, a constant is per site, and is to be multiplied by both coverages. The adsorbate's atoms vibrate harmonically on a rigid slab, with imaginary modes and those under 50 cm⁻¹ raised to that, which understates the entropy of what is loosely bound.", "°C": [200, 300, 400], "forward": {"rev-vdW-DF2_zero_point_change_to_the_top_eV": -0.16, "rev-vdW-DF2_prefactor_over_the_top_at_300_°C_per_s": "1.2e+12", "log10_rate_constant_per_s": {"rev-vdW-DF2": [1.0, 3.0, 4.4], "r²SCAN+rVV10": [1.2, 3.1, 4.5], "optB88-vdW": [0.2, 2.3, 3.8], "RPBE": [-2.4, 0.2, 2.0], "range": [3.6, 2.9, 2.5], "range_without_RPBE": [1.0, 0.8, 0.7]}}, "backward": {"rev-vdW-DF2_zero_point_change_to_the_top_eV": 0.04, "rev-vdW-DF2_prefactor_over_the_top_at_300_°C_per_s": "4.3e+12", "log10_rate_constant_per_s": {"rev-vdW-DF2": [9.2, 9.8, 10.2], "r²SCAN+rVV10": [7.1, 8.1, 8.7], "optB88-vdW": [7.5, 8.4, 9.0], "RPBE": [8.2, 9.0, 9.5], "range": [2.1, 1.7, 1.5], "range_without_RPBE": [2.1, 1.7, 1.5]}}}, "in_rev-vdW-DF2": {"apart": {"CH3CH2CHC*": "C to 1 N and 2 Ti; C to 1 Ti", "CH3CHCHC*": "C to 1 N and 2 Ti; C to 1 Ti", "H*": "H to 1 Ti"}, "along_the_path": {"before": {"eV_against_the_top_on_the_structures_mesh": -1.06, "parting_C4–H6_Å": 1.11, "bonded": "C to 1 N and 2 Ti"}, "top": {"eV_against_the_top_on_the_structures_mesh": 0.0, "parting_C4–H6_Å": 1.58, "bonded": "C to 1 N and 2 Ti; C to 1 Ti; H to 1 N and 1 Ti"}, "after": {"eV_against_the_top_on_the_structures_mesh": -0.03, "parting_C4–H6_Å": 1.83, "bonded": "C to 1 N and 2 Ti; C to 1 Ti; H to 1 N and 1 Ti"}}, "at_the_top": {"bonds_to_the_slab_Å": {"C1–N(s)": [1.42], "C1–Ti(s)": [2.12, 2.37], "C4–Ti(s)": [2.39], "H6–N(s)": [1.19], "H6–Ti(s)": [1.95]}, "own_bonds_Å": {"C1–C2": 1.38, "C2–C4": 1.48, "C4–C7": 1.52}, "bader_charge_e": -0.25, "bader_charges_e": {"C1": -0.15, "C2": -0.11, "C4": -0.29, "C7": 0.03}, "work_function_eV": {"clean": 3.17, "with_it": 3.37}, "d_band_centre_of_the_bonded_atoms_when_clean_eV": 0.79, "largest_move_of_a_slab_atom_Å": 0.19, "wavenumbers_cm-1": "694i 96 140 164 194 240 351 446 554 630 699 716 839 904 1005 1030 1071 1105 1210 1258 1353 1431 1434 1446 1573 2840 2892 2934 2982 3009", "structure_Å": "C1 0.00 0.00 1.23; C2 -0.57 0.74 2.25; H3 -0.89 0.21 3.16; C4 -0.63 2.21 2.19; H5 0.39 2.65 2.19; H6 -1.69 2.29 1.01; C7 -1.51 2.91 3.21; H8 -1.25 2.64 4.25; H9 -1.44 4.00 3.13; H10 -2.58 2.64 3.08; Ti(s) -1.96 0.03 -0.10; Ti(s) 0.60 -1.58 -0.05; N(s) 0.21 0.64 -0.01; Ti(s) -0.15 2.80 -0.08; N(s) -2.34 2.23 0.02"}}, "run_times": ["a search for a fragment's poses with the learned potential PET-MAD (106 atoms): 859 s on 16 vCPUs (Intel Xeon).", "a search for a step's saddles with the learned potential PET-MAD (106 atoms): 1,200 s on 16 vCPUs (AMD EPYC).", "rev-vdW-DF2 search for a saddle and its ends in our DFT code, with the learned potential PET-MAD choosing the steps (106 atoms): 790 s on 16 vCPUs (Intel Xeon).", "rev-vdW-DF2 relaxation of a slab in our DFT code (96 atoms): 72 s on 16 vCPUs (Intel Xeon).", "rev-vdW-DF2 single point on a slab in our DFT code, with a search for lower electronic states, 3 runs (96 to 106 atoms): 53 to 442 s each on 16 vCPUs (AMD EPYC, Intel Xeon).", "r²SCAN+rVV10 single point on a slab in our DFT code, with a search for lower electronic states, 2 runs (96 to 106 atoms): 141 to 230 s each on 16 vCPUs (AMD EPYC, Intel Xeon).", "optB88-vdW single point on a slab in our DFT code, with a search for lower electronic states, 2 runs (96 to 106 atoms): 53 to 81 s each on 16 vCPUs (AMD EPYC, Intel Xeon).", "RPBE single point on a slab in our DFT code, with a search for lower electronic states, 2 runs (96 to 106 atoms): 68 to 125 s each on 16 vCPUs (AMD EPYC, Intel Xeon).", "searches for saddles and their ends with a learned potential, and not DFT (106 atoms): 14 s on one shared H100.", "rev-vdW-DF2 force constants of an adsorbate by finite differences in our DFT code, 2 runs (106 atoms): 607 to 1,024 s each on 16 vCPUs (AMD EPYC, Intel Xeon)."]}